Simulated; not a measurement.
{"property": "capture of carriers at a defect's level", "host": "β-Ga₂O₃", "formula": "Ga2O3", "space_group": "C2/m", "defect": "Se on a site of O", "symbol": "Se_O", "level": "(+2/+1)", "lies_on": "site 1 of O's 3 kinds (3 Ga at a mean 1.91 Å in the crystal)", "series": ["Capture at the levels of Se_O in β-Ga₂O₃", "Capture at the (+2/+1) level of Se_O in β-Ga₂O₃, alone and with a neighbouring defect", "Capture at the (+2/+1) level of defects on a site of O in β-Ga₂O₃", "Capture at the (+2/+1) level of Se on an anion's site, in several hosts"], "method": "Every value is calculated by DFT, and not measured, in our plane-wave PAW DFT code. Each is under its method's name: the screened hybrid HSE06; DD-r²SCAN, which is r²SCAN with a share of 1/ε∞ = 0.265 of unscreened exact exchange; the middle-range hybrid HISS; or plain r²SCAN, whose gap is too narrow. The cell has 170 sites, on r²SCAN's lattice, with one mean-value k-point and smooth cutoffs centred on 510 eV (HSE06 and HISS) and 540 eV (DD-r²SCAN and r²SCAN). Each charge's start came from a search of many sites, shapes and spins in r²SCAN and HSE06. HSE06 relaxed those starts. To find two states that a downhill path joins, one charge's structure is then given the other charge and relaxed. Each method relaxed both states at those spins, and followed each along the line through the minima, with closed shells kept unpolarised. Lower electronic states were searched for at both minima's structures, and not at the other points. The points take a looser SCF tolerance than the default, which moved a test's energy by under 0.2 meV. Where the carrier leaves its orbital on the defect, the difference of the two curves is extended as a straight line. Levels have Kumagai and Oba's correction (Phys. Rev. B 89, 195205), and count from that method's own band edges. The ions beyond the cell are added, as a second vibration that a point charge displaces, to the relaxation energies, Huang–Rhys factors, light, barriers and cross-sections. Cross-sections follow Alkauskas, Yan and Van de Walle (Phys. Rev. B 90, 075202), on each method's anharmonic curves. All take HSE06's electron–phonon coupling with the bands within 26 meV of the edge, uncorrected for the cell's charge, and a point charge's Sommerfeld factor at HSE06's harmonic mean mass. That analysis is by our own code. There is no spin–orbit coupling, dispersion term, vibrational entropy or narrowing of the gap by vibrations.", "lab_check": {"result": "This kind missed most of the marks that were set before it was compared with measurements. Only its levels passed. The figures are HSE06's, mostly for Si, Ge and GaN, and no gate oxide or silicon nitride was checked.", "levels": "Passed in HSE06 and DD-r²SCAN, and missed in the other two. 55 of 57 were found, and missed by 0.13 eV on average (10% of the gap), and by up to 0.67. DD-r²SCAN's missed by 0.13, HISS's by 0.18 and r²SCAN's by 0.28. Differences within a host missed by 0.14 eV, which is 90% of their mean size, though those over 0.2 eV had the right sign in 93% of pairs. The only three in oxides (Ga₂O₃ and ZnO) were all about 0.4 eV too shallow (34 to 71% of their depth). HSE06's gaps of GaN and AlN are 8% too narrow, and the other hybrids' 5 to 16% too wide. Oxides' gaps may be further off.", "relaxation_energies": "Missed. 20 were too large by 0.17 eV on average (53% of the measured mean), as an offset and not a factor, and the other hybrids' were larger still. In GaN about 0.07 eV of that comes from how the measured ones are defined. Changes within a host were good to 28%, and those over 0.1 eV had the right sign in 96% of pairs. Ten phonon energies were 37% too low, largely as they leave out the ions beyond the cell.", "light": "Missed. All 16 energies were too low, by 0.45 eV on average (17%; DD-r²SCAN's missed by 12% and HISS's by 11%) and by up to 1.3 in ZnO, though changes over 0.2 eV within a host all had the right sign. Ten widths in GaN were within 11% on average, but their order was unreliable.", "cross_sections": "Missed badly. 30 of 44 got a value. The 16 that release under three times their relaxation energy were off by a median factor of 10, and by up to 10⁵. The other 14 were off by a median factor of about 6,000, and by up to 10¹⁰ or more, nearly all too low, as were all 7 at attractive centres.", "barriers": "Missed. The cross-sections' own had a value for only 11, which missed by 0.02 eV on average, or as much as their size. Of the 16 classical barriers on the curves, 8 were under 0.1 eV, and the rest were 0.12 to 2.3 eV. So a high barrier or a small cross-section here doesn't show that the real capture is slow."}, "known_error": "A random sample, of 69 levels of 25 defects, was repeated in HSE06 in a cell about twice as large, at one k-point. In gaps over 2 eV the levels moved by 0.3% of the gap on average, the relaxation energies by 1.5% of their mean and the barriers by 5% of theirs. In narrower gaps those were 1.3%, 7% and 27%, the last mostly in a few cases. Cross-sections typically moved under twofold, but at worst by over 10⁵ (in Ge). By the later, fuller set of those repeats, about one in nine distances between the minima, and one in seven Huang–Rhys factors, moved by 10% or more. Searching 26 crossings in all coordinates changed their barriers by about 20% of their mean, and lowered 5 by over 0.1 eV. In a small cell, VASP's HSE06 repeated 172 sums of the two relaxation energies to 0.3% of their mean in the wider gaps, and to 0.5% in the narrower. In one more it ended in another electronic state, and was 55% higher. A barrier that rests on an extended curve is rough. Searching 47 defects again, with three times the random moves, found a state that was over 0.1 eV lower at 5 of their 154 stable charges (3%), all in oxides.", "definitions": "Q is the mass-weighted distance along the straight line from the higher charge's minimum (x = 0) to the lower's (x = 1). A charge's relaxation energy is its energy at the other's structure above its own minimum. Its phonon energy is from the cell's curvature along Q about that minimum, and its Huang–Rhys factor counts the phonons in its relaxation. A barrier on the curves is the least classical energy at which the two states meet, with the carrier at its band's edge. Tunnelling or a crossing off the line can make a real activation energy far lower, and a repulsive centre's field adds to it. Marcus's is (released − λ)²/4λ, for the mean relaxation energy λ, where the two are within twofold. A capture is inverted if it releases more than the final charge's relaxation energy. Light's energies are vertical ones, between the level and that band's edge. They're given where they lie in the gap and both charges keep the carrier on the defect, and don't show that it glows. A width is at half height, for a Gaussian. It takes one vibration along the line for all those in the cell, and so is narrower than they would give wherever soft and stiff ones both take part. A cross-section is for direct capture by many phonons alone, into one final structure, and is the coefficient over √(3kT/m), with the density-of-states mass. It leaves out capture through excited or hydrogen-like states, other vibrations, Auger capture and light, so a real one can be far larger. The carrier is taken to be in its band, though many oxides trap holes by themselves. A host's atom between the sites, with an empty site beside it, has sometimes just swung aside by about 1 Å, with its bonds whole. A small v is a vacancy.", "notes_with_values_in_HSE06_unless_they_name_another_method": ["In this host HSE06 traps a hole with no defect, about 0.24 eV from its band's edge. So a defect binds one only by as much as its level is deeper than that.", "Some of these results are doubtful; see the notes after them."], "band_gap_eV": {"HSE06": 4.21, "DD-r²SCAN": 5.54, "HISS": 5.39, "r²SCAN": 3.02}, "level_above_valence_band_eV": {"HSE06": 1.95, "DD-r²SCAN": 2.52, "HISS": 2.59, "r²SCAN": 0.88}, "distance_between_the_minima_u½Å": {"HSE06": 4.22, "DD-r²SCAN": 5.55, "HISS": 5.65, "r²SCAN": 4.94}, "longest_move_of_an_atom_Å": {"HSE06": 0.6, "DD-r²SCAN": 0.71, "HISS": 0.72, "r²SCAN": 0.66}, "part_of_each_relaxation_energy_from_ions_beyond_the_cell_eV": 0.3, "states": [{"charge": 2, "net_spin_μB": 0, "structure_in_HSE06": "One Se lies 0.65 Å from a 3-fold site of O, with 1 O at 1.83 Å and 3 Ga at 2.35 to 2.71 Å. Of the host's other atoms, these have drawn apart: Ga–O from 1.94 to 2.80 Å.", "relaxation_energy_eV": {"HSE06": 2.18, "DD-r²SCAN": 2.54, "HISS": 2.77, "r²SCAN": 1.57}, "phonon_energy_meV": {"HSE06": 51, "DD-r²SCAN": 54, "HISS": 56, "r²SCAN": 49}, "Huang_Rhys_factor": {"HSE06": 41.0, "DD-r²SCAN": 45.0, "HISS": 48.0, "r²SCAN": 30.0}}, {"charge": 1, "net_spin_μB": 1, "structure_in_HSE06": "One Se lies 0.50 Å from a 3-fold site of O, with 3 Ga at 2.32 to 2.51 Å and 5 O at 2.57 to 2.97 Å.", "relaxation_is_a_rough_one_from_an_extended_curve_in": "HSE06 and r²SCAN", "relaxation_energy_eV": {"HSE06": 2.24, "DD-r²SCAN": 2.45, "HISS": 2.51, "r²SCAN": 2.17}, "phonon_energy_meV": {"HSE06": 33, "DD-r²SCAN": 33, "HISS": 33, "r²SCAN": 31}, "Huang_Rhys_factor": {"HSE06": 62.0, "DD-r²SCAN": 69.0, "HISS": 70.0, "r²SCAN": 63.0}}], "electron_capture": {"reaction": "Se_O(+2) + e⁻ → Se_O(+1)", "centre": "attractive", "energy_released_eV": {"HSE06": 2.25, "DD-r²SCAN": 3.02, "HISS": 2.8, "r²SCAN": 2.14}, "barrier_rests_on_an_extended_curve_in": "HSE06, DD-r²SCAN, HISS and r²SCAN", "barrier_on_the_curves_eV": {"HSE06": 0.0, "DD-r²SCAN": 0.08, "HISS": 0.02, "r²SCAN": 0.0}, "Marcus's_barrier_eV": {"HSE06": 0.0, "DD-r²SCAN": 0.03, "HISS": 0.0, "r²SCAN": 0.01}, "emitted_light_eV": {"DD-r²SCAN": 0.57, "HISS": 0.29}, "doubts_on_the_cross_section": "An attractive centre often captures much faster through its hydrogen-like states.", "direct_multiphonon_cross_section_at_300_K_cm²": {"HSE06": 5.1e-15, "DD-r²SCAN": 1.4e-15, "HISS": 5.8e-15, "r²SCAN": 7.3e-15}, "its_range_among_the_hybrids_in_decades": 0.6, "in_HSE06": {"coupling_eV_per_u½Å": 0.0044, "coupling_taken_at": "Se_O(+1)", "Sommerfeld_factor_at_300_K": 15.0, "coefficient_at_300_K_cm³_per_s": 1.2e-07, "cross_section_cm²": {"150 K": 1.1e-14, "450 K": 3e-15}, "its_activation_energy_near_300_K_eV": -0.03}}, "hole_capture": {"reaction": "Se_O(+1) + h⁺ → Se_O(+2)", "centre": "repulsive", "energy_released_eV": {"HSE06": 1.95, "DD-r²SCAN": 2.52, "HISS": 2.59, "r²SCAN": 0.88}, "barrier_on_the_curves_eV": {"HSE06": 0.01, "DD-r²SCAN": 0.0, "HISS": 0.01}, "Marcus's_barrier_eV": {"HSE06": 0.01, "DD-r²SCAN": 0.0, "HISS": 0.0, "r²SCAN": 0.13}, "absorbed_light_that_frees_the_carrier_eV": {"DD-r²SCAN": 4.97, "HISS": 5.1}, "no_cross_section": "No usable electron–phonon coupling was obtained."}, "agreement_between_methods": {"the_level_lies": {"in the gap's lower half": "HSE06, DD-r²SCAN, HISS and r²SCAN"}, "the_lower_barrier_on_the_curves_is": {"neither, within 0.05 eV or both too high": "HSE06 and HISS", "the hole's": "DD-r²SCAN", "the electron's": "r²SCAN"}, "the_electron's_capture_is": {"inverted": "HSE06, DD-r²SCAN and HISS", "not inverted": "r²SCAN"}, "the_hole's_capture_is": {"not inverted": "HSE06, DD-r²SCAN, HISS and r²SCAN"}, "range_of_λ_among_the_hybrids_as_percent_of_its_mean": 18}, "atoms_in_HSE06": {"orbital_that_takes_the_carrier": "By Löwdin's projections at x = 0.5 and one k-point, which can make like atoms differ, it has 48% on Se1 (mostly p) and 25% on O1 (mostly p), and 2% on the half of the atoms that is furthest from the defect.", "bonds_and_near_distances_that_change_most_Å_from_+2_to_+1": ["Ga5–O1 2.804 → 2.032", "O1–Se1 1.832 → 2.574", "Ga3–Se1 2.706 → 2.505", "O1–Ga4 2.138 → 1.992", "Ga5–O3 1.917 → 2.058", "O2–Ga6 2.169 → 2.101"], "columns": "atom | place at x = 0, in Å from the defect's middle | move to x = 1, in Å | moments at x = 0 and 1, in μB | Bader charges likewise", "nearest_atoms": ["Se1 | 0.00 0.00 0.00 | -0.09 0.12 0.09 | 0.00 0.52 | 0.01 -0.50", "O1 | 1.52 -0.88 -0.53 | 0.36 -0.38 -0.31 | 0.00 0.20 | -1.17 -1.25", "Ga1 | -1.20 0.15 -2.02 | 0.03 0.02 0.06 | 0.00 0.01 | 1.86 1.85", "Ga2 | -0.93 -1.51 1.66 | 0.01 0.00 -0.01 | 0.00 0.01 | 1.94 1.94", "Ga3 | -0.88 1.89 1.73 | -0.01 -0.01 -0.04 | 0.00 0.04 | 1.98 1.95", "Ga4 | 2.28 0.32 -2.13 | 0.01 -0.09 0.03 | 0.00 0.00 | 2.05 2.05", "O2 | 0.38 -2.80 -2.68 | -0.03 -0.02 -0.02 | 0.00 0.00 | -1.34 -1.34", "Ga5 | 2.27 -2.98 -2.22 | -0.05 0.14 0.17 | 0.00 0.01 | 2.02 2.05", "Ga6 | 0.50 -4.39 -4.15 | 0.02 0.03 0.03 | 0.00 0.00 | 2.05 2.05", "O3 | 2.41 -4.40 -3.50 | -0.01 0.05 0.06 | 0.00 0.00 | -1.35 -1.35"]}, "curves_in_HSE06": {"columns": "x | Q in u½Å | the cell's energy in eV above its own minimum, of Se_O(+2) | of Se_O(+1). Brackets mark a point that the curve leaves out, as one charge's electrons are changing their state there or before it, and a dash one that wasn't obtained.", "points": ["-0.52 | -2.17 | 2.663 | –", "-0.41 | -1.73 | 1.453 | –", "-0.29 | -1.23 | 0.641 | –", "-0.19 | -0.79 | 0.230 | (2.497)", "0.00 | 0.00 | 0.000 | (1.887)", "0.17 | 0.70 | 0.122 | 1.295", "0.33 | 1.41 | 0.409 | 0.810", "0.50 | 2.11 | 0.773 | 0.452", "0.67 | 2.81 | 1.158 | 0.205", "0.83 | 3.52 | 1.529 | 0.055", "1.00 | 4.22 | 1.880 | 0.000", "1.27 | 5.37 | 2.490 | 0.213", "1.44 | 6.06 | (3.078) | 0.680", "1.58 | 6.66 | – | 1.485", "1.70 | 7.18 | – | 2.683"]}, "host_crystal": {"primitive_cell_Å": ["0.0000 3.0398 0.0000", "-1.3888 0.0000 5.6410", "6.1283 -1.5199 0.0022"], "supercell_matrix": [[-2, -2, -1], [-4, 1, 0], [1, -1, -2]], "nearest_image_Å": 12.6, "means_over_directions_in_r²SCAN": {"optical_permittivity": 3.78, "static_permittivity": 11.0, "mean_longitudinal_optical_phonon_meV": 80}, "masses_of_one_band_and_valley_in_HSE06": {"electron": {"density_of_states": 0.27, "harmonic_mean": 0.27}, "hole": {"density_of_states": 3.7, "harmonic_mean": 3.6}}}, "notes_on_the_results": {"notes_with_values_in_HSE06_unless_they_name_another_method": ["At the other charge's structure Se_O(+2) has a lower electronic state than the one whose values are given: by 0.25 eV in HSE06 (net spin 2 μB), 0.48 eV in DD-r²SCAN (net spin 2 μB), 0.45 eV in HISS (net spin 2 μB) and 0.17 eV in r²SCAN (net spin 2 μB).", "Se_O(+1) is never the lowest charge (a negative U), by at least 0.26 eV: +2 and 0 are equal at 1.70 eV from the valence band's edge.", "In HSE06, DD-r²SCAN, HISS and r²SCAN an atom moves by over 0.6 Å, so one straight vibration describes the change only roughly."]}, "run_times": ["HSE06 relaxation and search for lower electronic states in our DFT code, 3 runs (170 atoms): 23 to 48 s each on one H100.", "HSE06 in our DFT code: both charges' relaxations, the points of both curves, and the searches for lower electronic states (170 atoms): 239 s on one H100.", "HSE06 relaxation of the perfect supercell, and band edges in the primitive cell, in our DFT code (170 atoms): 19 s on one H200.", "HSE06 electron–phonon couplings with the band edges in our DFT code (170 atoms): 180 s on one H100.", "DD-r²SCAN in our DFT code: both charges' relaxations, the points of both curves, and the searches for lower electronic states (170 atoms): 375 s on one H100.", "DD-r²SCAN relaxation of the perfect supercell, and band edges in the primitive cell, in our DFT code (170 atoms): 17 s on one H200.", "HISS in our DFT code: both charges' relaxations, the points of both curves, and the searches for lower electronic states (170 atoms): 369 s on one H100.", "HISS relaxation of the perfect supercell, and band edges in the primitive cell, in our DFT code (170 atoms): 51 s on one H200.", "r²SCAN in our DFT code: both charges' relaxations, the points of both curves, and the searches for lower electronic states (170 atoms): 1,471 s on 32 vCPUs (AMD EPYC 9755).", "r²SCAN relaxation of the perfect supercell, and band edges in the primitive cell, in our DFT code (170 atoms): 20 s on 32 vCPUs (AMD EPYC)."]}